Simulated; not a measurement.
{"formula": "Ce2RhIr", "space_group": "P2_1/m", "property": "relaxed structure and formation energy", "method": {"name": "r²SCAN", "program": "dft", "known_error": "On alloys and other crystals with few anions or none in our tests, it missed measured formation enthalpies by 0.05 eV per atom and volumes by 1.5% on average. Its competing phases and elements may have used any of our builds. Put on one zero, their energies agreed within 0.13 meV per atom in nine of ten, but about one magnetic run in fifty ended in another state."}, "notes": ["A learned potential took the relaxation's first steps, and DFT finished it. No distortion of lower symmetry was looked for, except any that an order of spins or orbitals brings, so the crystal may be unstable against one.", "The values with spin–orbit coupling rest on a further run, with no atom moved. All the others leave it out.", "The hull is built from a list of measured and predicted phases of these elements, in the same method. Most of those were relaxed by a learned potential and then loosely by DFT, which in a few left the potential's cell as it was.", "In our tests the cohesive energies of 22 transition metals missed by 0.4 eV per atom on average, and a compound carries its elements' errors in proportion.", "The states at the Fermi level are averaged over about 0.1 eV.", "A label such as Ce1 counts that element's sites, in the structure's order.", "The formation energy is relative to fcc Ce, fcc Rh and fcc Ir.", "r²SCAN leaves the 4f electron of trivalent Ce at the Fermi level, which can make an insulator a metal. A partly filled 4f shell has several states in r²SCAN, and a calculation can end in one that is up to 0.1 eV per atom above the lowest."], "values": {"formation_energy_eV_per_atom": -0.838, "energy_above_hull_meV_per_atom": 0, "cohesive_energy_eV_per_atom": 5.97, "band_gap_eV": 0.0, "states_at_fermi_level_per_eV_per_atom": 1.22, "unenhanced_sommerfeld_coefficient_mJ_per_K2_per_mol_of_atoms": 2.88, "density_g_per_cm3": 11.01, "volume_Å3_per_atom": 21.7, "magnetic_order": "none", "formation_energy_with_spin_orbit_eV_per_atom": -0.832, "band_gap_with_spin_orbit_eV": 0.0, "states_at_fermi_level_with_spin_orbit_per_eV_per_atom": 1.27, "dimensions_of_bonding": 3, "is_polar": false, "nearest_neighbours_Å": {"Ce–Rh": 2.79, "Ce–Ir": 2.8}, "neighbours": {"Ce1": "4 Ir (2 at 2.80, 1 at 3.04 and 1 at 3.28 Å), 3 Rh (2 at 2.80 and 1 at 3.28 Å) and 8 Ce at 3.71 to 3.82 Å", "Ce2": "4 Rh (2 at 2.79, 1 at 3.04 and 1 at 3.28 Å), 3 Ir (2 at 2.80 and 1 at 3.25 Å) and 8 Ce at 3.68 to 3.82 Å", "Rh": "7 Ce at 2.79 to 3.28 Å and 2 Ir at 2.97 Å", "Ir": "7 Ce at 2.80 to 3.28 Å and 2 Rh at 2.97 Å"}, "shortest_distances_of_other_pairs_Å": {"Rh–Rh": 3.99, "Ir–Ir": 3.99}, "lowest_mixture_of_other_formulas": [{"formula": "Ce4RhIr3", "space_group": "Pmm2", "share_of_atoms": 0.5, "formation_energy_eV_per_atom": -0.85, "structure_is_from": "Alexandria"}, {"formula": "Ce4Rh3Ir", "space_group": "Pmm2", "share_of_atoms": 0.5, "formation_energy_eV_per_atom": -0.815, "structure_is_from": "Alexandria"}], "energy_above_that_mixture_meV_per_atom": -6}, "structure": {"cell": {"a": 6.014, "b": 3.99, "c": 7.637, "beta": 108.68}, "sites": [["Ce", "2e", 0.2252, 0.25, 0.4319], ["Ce", "2e", 0.2288, 0.25, 0.9323], ["Rh", "2e", 0.6959, 0.25, 0.7987], ["Ir", "2e", 0.6913, 0.25, 0.2975]], "relaxed_in": "r²SCAN", "before_relaxation": {"source": "a calculated one from the Alexandria database", "space_group": "P2_1/m", "cell": {"a": 5.951, "b": 4.045, "c": 7.714, "beta": 108.98}, "sites": [["Ce", "2e", 0.2238, 0.25, 0.432], ["Ce", "2e", 0.2275, 0.25, 0.931], ["Rh", "2e", 0.6972, 0.25, 0.7991], ["Ir", "2e", 0.6909, 0.25, 0.2976]]}}, "notes_on_the_results": {"notes": ["Learned potentials relaxed some other structures of this formula and put them higher, and DFT didn't calculate them. The nearest is in space group Fm-3m, and is estimated to lie about 145 meV per atom higher.", "The relaxed crystal is itself among the listed phases, one from Alexandria.", "No lower state came from starting with parallel or opposed spins. The first, coarse run had moments, which died in the relaxation."]}, "run_times": {"relaxation_and_ground_state": ["The learned potential PET-MAD, first guess at the structure, which DFT may not use (8 atoms): 17 s on 4 vCPUs (AMD EPYC).", "r²SCAN single point, 13 runs (8 atoms): from 19 s (200 k-points, light settings) to 63 s (180 k-points, spin-polarised, light settings) on 4 vCPUs (Intel Xeon), summing to 8.2 min.", "r²SCAN single point, 5 runs: from 14 s (8 atoms, 528 k-points) to 24 s (16 atoms, 100 k-points, spin-polarised, light settings) on 16 vCPUs (Intel Xeon), summing to 93 s.", "r²SCAN relaxation, 2 runs (8 atoms, 240 k-points, spin-polarised, 6 steps): 23 to 35 s each on 16 vCPUs (Intel Xeon).", "r²SCAN single point with band energies (8 atoms, 270 k-points, bands at 326 k-points): 19 s on 16 vCPUs (Intel Xeon).", "r²SCAN single point with density of states (8 atoms, 120 k-points, 960-point k-mesh for the density of states): 13 s on 16 vCPUs (Intel Xeon).", "r²SCAN+SOC single point with density of states (8 atoms, 120 k-points, 960-point k-mesh for the density of states): 78 s on 16 vCPUs (Intel Xeon).", "Together these used 1.7 vCPU-hours."]}}